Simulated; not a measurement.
{"formula": "AgMgNiF6", "space_group": "C2/c", "property": "surface energy and band edges", "of": {"face": "(0 0 1)", "termination": "half a plane of Ag, with 3 F at 1.31 Å beneath it as cut"}, "method": {"name": "r²SCAN+U (U = 2.4 eV on Ni) on a slab, with HSE06 for the band edges that are marked so", "program": "dft", "known_error": "Magnets with a gap are untested, and on ten faces of other crystals ionisation energies were on average 0.8 eV too low in r²SCAN and 0.4 eV off in HSE06, and up to 1.7 and 1.1 too low. No slab in those tests had a U."}, "notes": ["The slab was started in the crystal's magnetic order, and no other was tried at the face.", "The band edges are the crystal's own, and leave out the face's states in the gap.", "The moments are sizes, for each element's outermost atoms, however deep those lie. Each is within a sphere whose radius is about 0.4 of its atom's shortest bond, so a change in that bond at the face changes the value by that alone.", "The cut leaves half of one plane on each side, and a face that ends in a whole plane can have very different values.", "The cut breaks 12.9 Ag–F (2.13 to 2.48 Å) bonds per nm², for the two new faces together.", "With a U, the d or f electrons at a face may have several states, and no other was sought.", "The slab is bare and stoichiometric. A learned potential (PET-OMat) chose its cut and starting positions, from which r²SCAN+U relaxed it, with its middle held. A reconstruction may have been missed.", "The remaining notes are on the crystal's structure and ground state.", "r²SCAN+U can choose the wrong magnetic order, or give one to a crystal that really has none."], "caution": "The crystal's structure or ground state is in some doubt; see the notes after the results.", "values": {"surface_energy_J_per_m2": 0.67, "ionisation_energy_eV": 7.36, "electron_affinity_eV": 6.84, "ionisation_energy_hse06_eV": 8.73, "electron_affinity_hse06_eV": 6.69, "gap_at_face_eV": 0.15, "filled_surface_states_above_valence_top_eV": 0.37, "tensile_surface_stress_averaged_over_directions_N_per_m": -0.4, "outer_atoms_move_out_from_slab_middle_A": {"Ag": -0.31}, "moment_within_spheres_of_topmost_atoms_μB": {"Ag": 0.03, "Ni": {"least": 0.96, "greatest": 1.66}}, "their_moment_within_spheres_in_the_crystal_μB": {"Ag": 0.58, "Ni": 1.69}}, "structure": {"cell": {"a": 5.15, "b": 9.064, "c": 9.491, "beta": 92.06}, "sites": [["Ag", "4a", 0, 0, 0], ["Mg", "4e", 0, 0.3154, 0.25], ["Ni", "4e", 0, 0.6491, 0.25], ["F", "8f", 0.1566, 0.4826, 0.3625], ["F", "8f", 0.1797, 0.1557, 0.366], ["F", "8f", 0.1903, 0.1999, 0.8585]], "relaxed_in": "r²SCAN+U (U = 2.4 eV on Ni)", "starting_structure": "a calculated one from the Alexandria database", "slab": {"atoms": 108, "thickness_A": 28.5, "surface_cell": {"a": 5.15, "b": 9.06, "gamma": 90.0}}}, "ground_state": {"method": "r²SCAN+U", "program": "dft", "energy_above_hull_meV_per_atom": 45, "magnetic_order": "ferrimagnetic", "kind_of_order_is_decided_in_this_method": false}, "notes_on_the_results": {"notes": ["Another cut of this face gives 0.72 J/m², as the mean of its two sides.", "The remaining notes are on the crystal's structure and ground state.", "The crystal's relaxation began in space group P-31c with 18 atoms in the primitive cell, and didn't keep that symmetry.", "The magnetic order is undecided, since the lowest states are too close to rank with confidence.", "The gap depends on the order: in r²SCAN+U and on the same k-points, another state, with opposed spins and no net moment, has a gap that is 0.16 eV wider.", "The crystal has moments on Ag, which has no U, and in our tests on such compounds the gap in r²SCAN+U was typically a third of HSE06's."]}, "run_times": {"this_property": ["The learned potential PET-OMat, first guess at the structure, which DFT may not use (36 atoms): 10 s on 4 vCPUs (AMD EPYC).", "The learned potential PET-OMat, screening and relaxations of candidate slabs, 4 runs: from 2.1 min (at most 96 atoms, 1 face) to 9.7 min (at most 200 atoms, 11 faces) on 16 vCPUs, summing to 17 min.", "r²SCAN+U relaxation in a fixed cell, 8 runs (spin-polarised, cell with vacuum): from 1.9 min (108 atoms, 15 k-points, 3 steps) to 14 min (108 atoms, 15 k-points, 5 steps) on 16 vCPUs, summing to 42 min.", "r²SCAN+U single point, 16 runs (spin-polarised): from 31 s (36 atoms, 72 k-points) to 10 min (108 atoms, 24 k-points, cell with vacuum) on 16 vCPUs, summing to 50 min.", "r²SCAN+U single point with band energies, 5 runs (spin-polarised): from 6 s (18 atoms, 108 k-points, bands at 1 k-point) to 13 min (108 atoms, 24 k-points, bands at 22 k-points, cell with vacuum) on 16 vCPUs, summing to 32 min.", "r²SCAN+U single point with band energies (18 atoms, 32 k-points, bands at 1 k-point, spin-polarised): 19 s on 4 vCPUs (Intel Xeon).", "HSE06 single point with band energies (18 atoms, 32 k-points, bands at 3 k-points, spin-polarised): 63 s on 16 vCPUs (AMD EPYC).", "HSE06 single point, 4 runs (72 atoms, 8 k-points, spin-polarised, cell with vacuum): 9.7 to 17 min each on 16 vCPUs, summing to 59 min.", "Together these used 54 vCPU-hours.", "These runs were for 4 cuts of its faces together."]}}